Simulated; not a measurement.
{"formula": "Sc9MgIn2", "space_group": "P4/mmm", "property": "a calculation that gave no result", "of": {"calculation": "magnetocrystalline anisotropy", "settings": {"functional": "r2SCAN", "self-consistent": false}}, "method": {"name": "magnetocrystalline anisotropy, for the crystal as relaxed in r²SCAN", "program": "dft"}, "notes": ["The remaining notes are on the crystal's structure and ground state.", "r²SCAN can give a metal moments that are too large, or that the real one lacks, and can choose the wrong order."], "structure": {"cell": {"a": 4.538, "c": 13.732}, "sites": [["Sc", "1a", 0, 0, 0], ["Sc", "2e", 0, 0.5, 0.5], ["Sc", "2g", 0, 0, 0.3364], ["Sc", "4i", 0, 0.5, 0.1715], ["Mg", "1c", 0.5, 0.5, 0], ["In", "2h", 0.5, 0.5, 0.335]], "relaxed_in": "r²SCAN", "starting_structure": "a calculated one from the Alexandria database"}, "ground_state": {"method": "r²SCAN", "program": "dft", "energy_above_hull_meV_per_atom": 33, "magnetic_order": "ferromagnetic"}, "notes_on_the_results": {"notes": ["The anisotropy is not settled, since the spins' response to spin–orbit coupling could not be solved."]}, "run_times": {"this_calculation": ["r²SCAN single point with force-theorem magnetic anisotropy, stopped by an error (12 atoms, 128 k-points, spin-polarised): 40 s on 16 vCPUs (AMD EPYC)."]}}